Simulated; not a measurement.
{"formula": "Na3BiO(OH)4·2H2O", "space_group": "P-1", "property": "effective masses", "method": {"name": "r²SCAN+rVV10 without spin–orbit coupling or phonons, as the bare bands' conductivity masses, averaged over each edge's carriers at 300 K", "program": "The DFT code and BoltzTraP2 26.3.1"}, "notes": ["A carrier's mass is the harmonic mean over directions.", "The distance to the next band is the least at one k-point, among the states within 0.1 eV of the edge.", "Spin–orbit coupling on its heavy atoms can change the masses markedly.", "Coordinates of k are in the reciprocal axes of the conventional cell.", "The remaining notes are on the crystal's structure and ground state.", "Without spin–orbit coupling, a wide gap in r²SCAN+rVV10 of an oxide of Bi is typically within about 10% of the measured edge of absorption.", "With spin–orbit coupling a gap in r²SCAN+rVV10 is usually too narrow, so it needn't be nearer the real one than the gap without."], "caution": "Some of these results are doubtful; see the notes after them.", "structure": {"cell": {"a": 6.748, "b": 7.412, "c": 8.024, "alpha": 90.73, "beta": 92.54, "gamma": 115.79}, "sites": [["Na", "2i", 0.0501, 0.3757, 0.3705], ["Na", "2i", 0.2069, 0.1154, 0.633], ["Na", "2i", 0.3075, 0.8616, 0.3584], ["Bi", "2i", 0.4644, 0.6109, 0.6796], ["O", "2i", 0.0886, 0.3772, 0.6565], ["O", "2i", 0.1297, 0.3889, 0.084], ["O", "2i", 0.1808, 0.1206, 0.3502], ["O", "2i", 0.255, 0.799, 0.0655], ["O", "2i", 0.257, 0.1195, 0.924], ["O", "2i", 0.3305, 0.8581, 0.6597], ["O", "2i", 0.431, 0.6226, 0.4217], ["H", "2i", -0.027, 0.3236, 0.0358], ["H", "2i", 0.0492, 0.352, 0.7712], ["H", "2i", 0.2482, 0.004, 0.9931], ["H", "2i", 0.1273, 0.0873, 0.2351], ["H", "2i", 0.1825, 0.5354, 0.0751], ["H", "2i", 0.2218, 0.2126, 0.9894], ["H", "2i", 0.3224, 0.8821, 0.7776], ["H", "2i", 0.404, 0.8161, 0.0514]], "relaxed_in": "r²SCAN+rVV10", "starting_structure": "a measured one from the Crystallography Open Database"}, "values": {"electron_mass_mₑ": 1.8, "electron_masses_by_direction_mₑ": {"at 17° from [1−10]": 1.2, "at 21° from c": 2.0, "at 25° from the normal to the ac plane": 3.2}, "electron_mass_within_layers_mₑ": 1.7, "electron_density_of_states_mass_mₑ": 2.9, "effective_density_of_conduction_states_at_300_K_per_cm3": 1.2e+20, "conduction_bottom_at": "near k = (0.04, −0.4, 0.29)", "distance_to_the_next_conduction_band_eV": 0.27, "hole_mass_mₑ": 11, "hole_masses_by_direction_mₑ": {"at 2° from a": 4.9, "at 3° from the normal to the ac plane": 26, "normal to the ab plane": 46}, "hole_mass_within_layers_mₑ": 8.2, "hole_density_of_states_mass_mₑ": 13, "effective_density_of_valence_states_at_300_K_per_cm3": 1.1e+21, "valence_top_at": "zone-boundary point k = (0.5, −0.5, 0)", "distance_to_the_next_valence_band_eV": 0.06}, "ground_state": {"method": "r²SCAN+rVV10", "program": "dft", "energy_above_hull_meV_per_atom": 0, "magnetic_order": "none"}, "notes_on_the_results": {"notes": ["HSE06 puts the valence top at zone-boundary point k = (0.5, 0, 0), so the holes' masses may differ from these.", "The remaining notes are on the crystal's structure and ground state.", "Its volume ends 6% smaller than in the measured structure from which it began. The calculation leaves out thermal and zero-point expansion."], "on_the_method": {"known_error": "We have no test on bands as narrow as its holes', whose masses depend strongly on the functional, and whose real carriers often hop as small polarons."}}, "run_times": {"this_property": ["r²SCAN+rVV10 single point with band energies, 6 runs (38 atoms, 36 k-points): from 8 s (bands at 2 k-points) to 34 s (bands at 320 k-points) on 16 vCPUs (AMD EPYC), summing to 2.0 min.", "BoltzTraP2, band interpolation and Boltzmann transport (38 atoms, 4 bands, 586 irreducible k-points): 8 s on 4 vCPUs (AMD EPYC).", "Together these used 33 vCPU-minutes."]}}